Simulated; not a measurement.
{"formula": "KAg3Cd(CN)6", "space_group": "P312", "property": "relaxed structure and formation energy", "method": {"name": "r²SCAN", "program": "dft", "known_error": "On compounds other than oxides and halides in our tests, it missed measured formation enthalpies by 0.06 eV per atom and volumes by 1.6% on average. Its competing phases and elements may have used any of our builds. Put on one zero, their energies agreed within 0.13 meV per atom in nine of ten, but about one magnetic run in fifty ended in another state."}, "notes": ["A learned potential took the relaxation's first steps, and DFT finished it. No distortion of lower symmetry was looked for, except any that an order of spins or orbitals brings, so the crystal may be unstable against one.", "The hull is built from a list of measured and predicted phases of these elements, in the same method. Most of those were relaxed by a learned potential and then loosely by DFT, which in a few left the potential's cell as it was.", "In our tests the cohesive energies of 22 transition metals missed by 0.4 eV per atom on average, and a compound carries its elements' errors in proportion.", "Our list of phases has no other structure of this formula, so none was compared.", "The gap in r²SCAN is typically 20 to 30% too narrow, by our tests."], "structure": {"cell": {"a": 6.793, "c": 8.455}, "sites": [["K", "1a", 0, 0, 0], ["Ag", "3k", 0.8264, 0.1736, 0.5], ["Cd", "1c", "1/3", "2/3", 0], ["C", "6l", 0.3383, 0.0227, 0.2892], ["N", "6l", 0.0649, 0.3928, 0.1692]], "relaxed_in": "r²SCAN", "before_relaxation": {"source": "a calculated one from the Materials Cloud three-dimensional crystals database, as copied in the data set Massive Atomic Diversity", "space_group": "P312", "cell": {"a": 6.721, "c": 8.418}, "sites": [["K", "1a", 0, 0, 0], ["Ag", "3k", 0.8231, 0.1769, 0.5], ["Cd", "1c", "1/3", "2/3", 0], ["C", "6l", 0.3412, 0.0249, 0.2907], ["N", "6l", 0.0647, 0.3928, 0.169]]}}, "values": {"formation_energy_eV_per_atom": 0.205, "energy_above_hull_meV_per_atom": 311, "cohesive_energy_eV_per_atom": 4.79, "band_gap_eV": 2.72, "gap_is_direct": true, "least_direct_gap_eV": 2.72, "density_g_per_cm3": 3.1, "volume_Å3_per_atom": 19.87, "magnetic_order": "none", "dimensions_of_bonding": 3, "is_polar": false, "nearest_neighbours_Å": {"C–N": 1.16, "Ag–C": 2.04, "Cd–N": 2.33, "K–N": 2.86}, "neighbours": {"K": "6 N at 2.86 Å [KN₆ octahedron, angles 72 to 97°]", "Ag": "2 C at 2.04 Å (177° apart)", "Cd": "6 N at 2.33 Å [CdN₆ octahedron, angles 86 to 95°]", "C": "1 N at 1.16 Å and 1 Ag at 2.04 Å (N–C–Ag 178°)", "N": "1 C at 1.16 Å, 1 Cd at 2.33 Å (C–N–Cd 156°) and 1 K at 2.86 Å"}, "shortest_distances_of_other_pairs_Å": {"Ag–Ag": 3.25, "K–Cd": 3.92}, "lowest_mixture_of_other_formulas": [{"formula": "KC2N3", "space_group": "P2_1/c", "share_of_atoms": 0.353, "formation_energy_eV_per_atom": -0.256, "structure_is_from": "the Materials Project"}, {"formula": "Ag3Cd", "space_group": "Pm-3m", "share_of_atoms": 0.235, "formation_energy_eV_per_atom": -0.054, "structure_is_from": "the Materials Project"}, {"formula": "C", "share_of_atoms": 0.235}, {"formula": "N2", "space_group": "Pa-3", "share_of_atoms": 0.176, "formation_energy_eV_per_atom": -0.016, "structure_is_from": "the Materials Project"}], "energy_above_that_mixture_meV_per_atom": 311}, "notes_on_the_results": {"notes": ["The formation energy is relative to bcc K, fcc Ag, hcp Cd, graphite and N₂ molecules.", "No moments survive from a start with parallel spins.", "The band gap is direct, at Γ."]}, "run_times": {"relaxation_and_ground_state": ["r²SCAN single point, 2 runs (17 atoms): 25 s (48 k-points, spin-polarised) and 27 s (150 k-points) on 4 vCPUs (Intel Xeon).", "r²SCAN relaxation (17 atoms, 48 k-points, 7 steps): 6 s on 16 vCPUs (AMD EPYC).", "r²SCAN single point with band energies (17 atoms, 48 k-points, bands at 38 k-points): 6 s on 16 vCPUs (AMD EPYC).", "r²SCAN single point with band energies (17 atoms, 48 k-points, bands at 3 k-points): 11 s on 4 vCPUs (Intel Xeon).", "Together these used 7.4 vCPU-minutes."]}}